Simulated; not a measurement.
{"title": "A matched pair for the selective deposition of Al: AlHMe₂, with SiMe₃(NMe₂) as the inhibitor, on Cu(111) and on SiOCH", "precursor": "AlHMe₂ [hydridodimethylaluminium]", "inhibitor": "SiMe₃(NMe₂) [(dimethylamino)trimethylsilane]", "co-reactant": "H₂ [hydrogen]", "series": ["Selective deposition: each precursor, after SiMe₃(NMe₂) [(dimethylamino)trimethylsilane], on two surfaces. The first is bare Cu(111), and the second is methylated amorphous SiO₂ (a model of SiOCH), with 2.8 Si–CH₃ and 1.4 OH per nm²"], "method": "Plane-wave PAW DFT, on periodic slabs. Learned potentials quenched any glass and proposed the poses and paths, and r²SCAN+rVV10 refined the lowest, so it gives the structures, bond lengths and charges. The other functionals' energies are single points on those structures, with hybrids only where the slab has a gap. A lower pose or path may exist, and only a few sorts of first reaction were searched. On a layer those were up to three sorts at what is left of the surface, and one attack on the inhibitor.", "known_errors": "Such calculations failed our test of whether they predict a measured selectivity. A kinetic rule, which we fixed beforehand, turned their energies into a call of growth on one surface, on the other, or with no selectivity. It was right for 22 of 50 published cases (44%), where always saying “no selectivity” is right for 25. Of the 25 selective cases it got 6 and had 3 backwards, and it called 9 of the other 25 selective. Where all the functionals agreed it was right for 19 of 38. On 24 further cases it got 11, as does that same guess. This tests the slabs, the energies and that rule together, and says nothing of any one energy's accuracy. The simpler comparisons of rates that are given here weren't tested themselves, and neither they nor the methods' agreement should be read as a forecast of whether or where a film grows. Each surface is one small, ideal patch, which is taken to stay as it is. A rate is that of the most reactive site that was found, however scarce, so a face with few such sites can seem as reactive as one with many. Steps, grain boundaries, dirt, later reactions, the precursor's decomposition in the gas and the growth of nuclei are left out, so a ratio of first steps' rates isn't a film's selectivity. This method's transition states missed our check against measurements: r²SCAN+rVV10 put 18 of 19, mostly of small molecules on silicon and metals, lower against the gas than experiments do, and was off by 0.38 eV on average (76% of their mean size, or 3.7 decades in a rate at 250 °C), and rev-vdW-DF2 by 0.30 eV (59%). A second check judged r²SCAN+rVV10's mean errors by pass marks that we fixed beforehand. Its measurements are mostly of small molecules, and its desorptions mostly of weakly bound ones, near 200 K. The 55 free-energy barriers to desorption from metals were 22% off, mostly too high, which passes, but is no better than guessing one value for all (rev-vdW-DF2 was 30% off, mostly too low, and misses). Without Au and Ag r²SCAN+rVV10's error is 32%, which would miss. The 31 on bare oxides and graphite were 18% off, which passes (rev-vdW-DF2 was 29% off, and misses). The 20 prefactors of desorption were 1.5 decades off, mostly too high, which only just passes, but is no better than guessing one value for all. The 16 free-energy barriers to a first reaction on metals were 26% off, mostly too low, which misses (rev-vdW-DF2 was 26% off, mostly too low, and misses). The 14 free-energy barriers to a layer's decomposition on metals were 51% off, mostly too high, which misses, and is no better than guessing one value for all (rev-vdW-DF2 was 50% off, and misses). The worst was four times too high, in a perfect layer that left its fragments no free site, and 3 more layers gave no value. The 10 chances that a precursor reacts at a collision were 4.2 decades off, too high in 8, which misses, and is no better than guessing one value for all (rev-vdW-DF2 was 4.0 decades off, too high in 8, and misses). About half of those references are our estimates from the dose that saturates a face, whereas the calculation is for its best site. The 12 chances that H₂ or CH₄ reacts at a collision with a metal were 1.6 decades off, too high in 12, which passes (rev-vdW-DF2 was 1.0 decades off, too high in 10, and passes). The 43 full layers' densities were 27% off, which misses. On metals the outcome was right for 42 of 43 molecules that react on heating, and 18 of 27 that leave whole, which misses. Another 5 of its slowest cases hadn't ended. No rate was checked for a precursor of Mo, Ru or Hf, on a native oxide, or for any precursor on a layer. The SiOCH slab may not be in its lowest form. ", "definitions": "Energies are electronic ones, in eV, with no zero-point term. A binding energy, a top and a reaction energy count from the surface and the molecule apart, and are negative where they lie lower. A reaction's top is its highest saddle, or what stands in for one, and its products may lie higher still. Its barrier is that top above the whole molecule's bound state, as it's given. No barrier was searched between that state and the gas or a path's start, so the desorption barrier is taken as the binding's size. A reaction's values are those of the site where its path was followed, and its product may lie lower at another. A table of the fastest reaction's rates takes each method's own fastest at each temperature. But on a layer each reaction's way in from the gas was followed too, and gives the top where it's the harder step. A layer's loss counts from the intact layer, with any co-reactant apart. It's that of one of the better-held molecules, so a weaker one may go sooner, and the last ones later. A method that has no value for it is given r²SCAN+rVV10's in the fates. Those and the uptakes are a freshly dosed layer's, before any co-reactant. A star marks what is bound to the surface, and ·H a molecule or ligand that has taken up a hydrogen.", "rates": {"about": "Rates are by transition-state theory, from each named method's energies on r²SCAN+rVV10's structures, with a value for each temperature. The spread is the range of the methods' logarithms. rev-vdW-DF2 and optB88-vdW are close kin, so their agreement shows little. Gases are ideal, with their translation, rigid rotation, symmetry number and spin. Calculated vibrations are r²SCAN+rVV10's harmonic ones, of the whole molecule and of the surface's light atoms that it engages. A small imaginary one counts as real, and any under 50 cm⁻¹ is raised to that. Vibrations from the clean face are r²SCAN+rVV10's harmonic ones for the same sort of state without the inhibitor, so they leave out any entropy that crowding takes. Estimated vibrations come from a rule of ours, which turns a gas's rigid motions into soft vibrations and is fitted to calculated ones, so their prefactors are only typical ones. On 919 calculated states, most of them outside that fit, it misses the free energy's thermal part by 12% on average (about 13-fold in a rate at 280 °C), and by far more with bulky ligands, so it's shifted to match a like calculated state where there is one. Every site is taken to cover 0.2 nm², to match the calculated one, to ignore its neighbours and to trap each molecule that strikes it while it's empty. Desorption follows from that by detailed balance. “At once” marks a constant over kT/h, about 10¹³ s⁻¹, where this theory fails and no spread is given. A reaction's rate is how fast an unreacted site is converted for good, if that were its only reaction. A product can fall back until its by-product leaves, or until a further step uses it up, which is assumed to take a second. Only the time that a site spends unreacted is counted, so a rate can exceed that step's. A reaction with no barrier, whose product lies below the bound molecule, is taken straight from the gas, with no wait as that molecule, so its rate is an upper limit. A layer's group that leaves as a molecule counts as lost only once it's in the gas. An H atom that splits off an arriving molecule on a metal is assumed not to return. The rate includes the wait for a molecule, so it can't exceed the collisions, and methods that all reach that limit may still differ on the barrier. Tunnelling, other conformers and a weakly bound molecule's free gliding are left out, so the spread isn't the whole error. These are single steps on an ideal face, and not rates of growth.", "celsius": [150, 250, 350], "pressures_Pa": {"precursor": 10, "inhibitor": 100, "co-reactant": 100}}, "surfaces": {"Cu(111)": {"is": "bare Cu(111)", "work_function_eV": {"r²SCAN+rVV10": 4.93}}, "SiOCH": {"is": "methylated amorphous SiO₂ (a model of SiOCH), with 2.8 Si–CH₃ and 1.4 OH per nm²", "note": "This is one patch of 1.5 nm² of one glass, whose sites differ from each other and from other patches'. It has strained small rings, and hollows about 5 Å deep. Its methyls are all on top, where a real low-k film also has them inside, and often pores.", "slab's_band_edges_from_the_vacuum_eV": {"r²SCAN+rVV10": {"highest_filled": -7.73, "lowest_empty": -1.43}, "HSE06-D3(BJ)": {"highest_filled": -8.57, "lowest_empty": -1.24}}}}, "precursor_on_the_clean_surfaces": {"Cu(111)": {"cell": "0.88 nm², 64 atoms before the gas, 4×4 k-points and 510 eV", "whole_molecule": {"held_by": "3 bonds between its Al and the face's Cu and 1 bond between its H and the face's Cu", "shortest_distances_Å": {"its Al to the face's Cu": 2.5, "its H to the face's Cu": 1.59}, "its_most_stretched_bond": "Al–H, by 15%", "bader_charge_of_the_bound_molecule_e": 0.22, "binding_energy_eV": {"r²SCAN+rVV10": -1.75, "rev-vdW-DF2": -1.38, "optB88-vdW": -1.37, "spread": "0.38 eV (22%)"}, "vibrations": "calculated", "desorption": {"log10_prefactor_per_second_at_250_C": 16.7, "log10_rate_constant_per_second": {"r²SCAN+rVV10": [-3.2, 0.7, 3.2], "rev-vdW-DF2": [1.2, 4.2, 6.2], "optB88-vdW": [1.3, 4.2, 6.2], "spread": [4.5, 3.5, 3.0]}}}, "fastest_reaction_by_r²SCAN+rVV10_at_250_C": {"equation": "AlHMe₂ → AlMe₂* + H*", "doubts": ["Some of these results are doubtful; see the notes after them."], "sort": "scission of its Al–H bond", "bader_charge_of_the_gas's_atoms_at_its_end_e": 0.32, "reaction_energy_eV": {"r²SCAN+rVV10": -1.87, "rev-vdW-DF2": -1.48, "optB88-vdW": -1.44, "spread": "0.43 eV (23%)"}, "vibrations": "calculated", "notes_on_the_results": {"doubts": ["No barrier was found on the path to its product, so its rate is an upper limit."]}}, "log10_rate_of_the_fastest_reaction_per_site_per_second": {"r²SCAN+rVV10": [4.5, 4.5], "rev-vdW-DF2": [4.5, 4.5], "optB88-vdW": [4.5, 4.5]}, "other_reactions": [{"equation": "AlHMe₂ → AlHMe* + Me*", "r²SCAN+rVV10": {"top_eV": -1.32, "reaction_energy_eV": -1.53}, "notes_on_the_results": {"doubts": ["At 250 °C its product mostly falls back."]}}]}, "SiOCH": {"cell": "1.45 nm², 109 atoms before the gas, 1×1 k-points and 540 eV", "whole_molecule": {"held_by": "1 bond between its Al and the face's O and 1 dihydrogen bond between its H and the face's H", "shortest_distances_Å": {"its Al to the face's O": 2.02, "its H to the face's H": 1.65}, "bader_charge_of_the_bound_molecule_e": 0.06, "binding_energy_eV": {"r²SCAN+rVV10": -1.13, "rev-vdW-DF2": -1.01, "optB88-vdW": -1.14, "HSE06-D3(BJ)": -1.16, "ωB97M-V": -1.11, "spread": "0.15 eV (13%)"}, "vibrations": "calculated", "desorption": {"log10_prefactor_per_second_at_250_C": 17.7, "log10_rate_constant_per_second": {"r²SCAN+rVV10": [5.5, 7.9, 9.4], "rev-vdW-DF2": [7.0, 9.1, 10.5], "optB88-vdW": [5.4, 7.8, 9.4], "HSE06-D3(BJ)": [5.2, 7.6, 9.2], "ωB97M-V": [5.8, 8.1]}}}, "fastest_reaction_by_r²SCAN+rVV10_at_250_C": {"equation": "O–H* + AlHMe₂ → O–AlMe₂* + H₂", "sort": "exchange of its H with the face's O–H", "lengths_at_its_top_Å": {"O–H, parting": 1.13, "Al–H, parting": 1.73, "H–H, forming": 1.19, "Al–O, forming": 1.93}, "barrier_eV": {"r²SCAN+rVV10": 0.38, "rev-vdW-DF2": 0.37, "optB88-vdW": 0.37, "HSE06-D3(BJ)": 0.4, "ωB97M-V": 0.52, "spread": "0.15 eV (39%)"}, "top_eV": {"r²SCAN+rVV10": -0.75, "rev-vdW-DF2": -0.64, "optB88-vdW": -0.78, "HSE06-D3(BJ)": -0.76, "ωB97M-V": -0.59, "spread": "0.19 eV (25%)"}, "reaction_energy_with_the_by_product_in_the_gas_eV": {"r²SCAN+rVV10": -1.9, "rev-vdW-DF2": -1.84, "optB88-vdW": -2.01, "HSE06-D3(BJ)": -1.87, "ωB97M-V": -1.87, "spread": "0.17 eV (9%)"}, "desorption_barrier_of_the_by_product_eV": {"r²SCAN+rVV10": 0.1, "rev-vdW-DF2": 0.06, "optB88-vdW": 0.07, "HSE06-D3(BJ)": 0.11, "ωB97M-V": 0.1, "spread": "0.05 eV (50%)"}, "vibrations": "calculated", "log10_prefactor_per_second_at_250_C": 12.8}, "log10_rate_of_the_fastest_reaction_per_site_per_second": {"r²SCAN+rVV10": [4.5, 4.5], "rev-vdW-DF2": [4.5, 4.2], "optB88-vdW": [4.5, 4.5], "HSE06-D3(BJ)": [4.5, 4.5], "ωB97M-V": [4.5]}, "other_reactions": [{"equation": "O–H* + AlHMe₂ → O–AlHMe* + CH₄", "r²SCAN+rVV10": {"top_eV": -0.6, "reaction_energy_with_the_by_product_in_the_gas_eV": -2.08}}]}}, "inhibitor_on_the_clean_surfaces": {"Cu(111)": {"cell": "0.88 nm², 64 atoms before the gas, 4×4 k-points and 510 eV", "whole_molecule": {"held_by": "no bond or hydrogen bond, going by distances", "shortest_distances_Å": {"its N to the face's Cu": 2.36}, "its_most_stretched_bond": "Si–N, by 4%", "bader_charge_of_the_bound_molecule_e": 0.0, "binding_energy_eV": {"r²SCAN+rVV10": -0.93, "rev-vdW-DF2": -0.66, "optB88-vdW": -0.81, "spread": "0.27 eV (29%)"}, "vibrations": "calculated", "desorption": {"log10_prefactor_per_second_at_250_C": 18.0, "log10_rate_constant_per_second": {"r²SCAN+rVV10": [7.8, 9.7, 11.0], "rev-vdW-DF2": [11.0, 12.4, "at once"], "optB88-vdW": [9.2, 10.9, 12.0], "spread": [3.2, 2.7, null]}}}, "fastest_reaction_by_r²SCAN+rVV10_at_250_C": {"equation": "SiMe₃(NMe₂) → C₅H₁₄NSi* + H*, by C–H scission", "doubts": ["Some of these results are doubtful; see the notes after them."], "sort": "scission of one of its C–H bonds", "lengths_at_its_top_Å": {"C–H, parting": 2.1}, "bader_charge_of_the_gas's_atoms_at_its_end_e": -0.26, "barrier_eV": {"r²SCAN+rVV10": 0.96, "rev-vdW-DF2": 0.87, "optB88-vdW": 0.94, "spread": "0.09 eV (9%)"}, "top_eV": {"r²SCAN+rVV10": 0.03, "rev-vdW-DF2": 0.21, "optB88-vdW": 0.13, "spread": "0.18 eV"}, "reaction_energy_eV": {"r²SCAN+rVV10": -0.37, "rev-vdW-DF2": -0.09, "optB88-vdW": -0.17, "spread": "0.28 eV (76%)"}, "vibrations": "calculated", "log10_prefactor_per_second_at_250_C": 13.2, "notes_on_the_results": {"doubts": ["By r²SCAN+rVV10 at 250 °C its H could return within a second, so its rate holds only if that H is carried off."]}}, "log10_rate_of_the_fastest_reaction_per_site_per_second": {"r²SCAN+rVV10": [0.8, 0.7, 0.7], "rev-vdW-DF2": [-1.3, -1.0, -0.8], "optB88-vdW": [-0.3, -0.2, -0.1], "spread": [2.1, 1.7, 1.5]}, "other_reactions": [{"equation": "SiMe₃(NMe₂) → SiMe₃* + NMe₂*", "r²SCAN+rVV10": {"top_eV": 0.87, "reaction_energy_eV": -0.45}}]}, "SiOCH": {"cell": "1.45 nm², 109 atoms before the gas, 1×1 k-points and 540 eV", "whole_molecule": {"held_by": "1 hydrogen bond between its N and the face's H", "shortest_distances_Å": {"its N to the face's H": 1.68}, "bader_charge_of_the_bound_molecule_e": 0.08, "binding_energy_eV": {"r²SCAN+rVV10": -0.84, "rev-vdW-DF2": -0.79, "optB88-vdW": -0.98, "HSE06-D3(BJ)": -0.88, "ωB97M-V": -0.82, "spread": "0.19 eV (23%)"}, "vibrations": "calculated", "desorption": {"log10_prefactor_per_second_at_250_C": 18.2, "log10_rate_constant_per_second": {"r²SCAN+rVV10": [9.3, 11.0, 12.2], "rev-vdW-DF2": [9.9, 11.5, 12.6], "optB88-vdW": [7.6, 9.7, 11.0], "HSE06-D3(BJ)": [8.8, 10.6, 11.8], "ωB97M-V": [9.5, 11.2, 12.3], "spread": [2.3, 1.8, 1.6]}}}, "fastest_reaction_by_r²SCAN+rVV10_at_250_C": {"equation": "O–H* + SiMe₃(NMe₂) → O–SiMe₃* + HNMe₂", "sort": "exchange of its NMe₂ with the face's O–H", "lengths_at_its_top_Å": {"O–H, parting": 1.65, "H–N, forming": 1.05, "Si–O, forming": 2.31}, "barrier_eV": {"r²SCAN+rVV10": 0.56, "rev-vdW-DF2": 0.52, "optB88-vdW": 0.49, "HSE06-D3(BJ)": 0.58, "ωB97M-V": 0.5, "spread": "0.09 eV (16%)"}, "top_eV": {"rev-vdW-DF2": -0.27, "optB88-vdW": -0.49, "HSE06-D3(BJ)": -0.3, "ωB97M-V": -0.32}, "reaction_energy_with_the_by_product_in_the_gas_eV": {"r²SCAN+rVV10": -1.0, "rev-vdW-DF2": -0.93, "optB88-vdW": -1.06, "HSE06-D3(BJ)": -1.07, "ωB97M-V": -1.02, "spread": "0.14 eV (14%)"}, "desorption_barrier_of_the_by_product_eV": {"r²SCAN+rVV10": 0.41, "rev-vdW-DF2": 0.4, "optB88-vdW": 0.57, "HSE06-D3(BJ)": 0.46, "ωB97M-V": 0.45, "spread": "0.17 eV (41%)"}, "vibrations": "calculated", "log10_prefactor_per_second_at_250_C": 11.9}, "log10_rate_of_the_fastest_reaction_per_site_per_second": {"r²SCAN+rVV10": [0.6, 0.3, 0.0], "rev-vdW-DF2": [0.5, 0.2, 0.0], "optB88-vdW": [3.0, 2.2, 1.7], "HSE06-D3(BJ)": [0.8, 0.4, 0.2], "ωB97M-V": [1.1, 0.6, 0.4], "spread": [2.5, 2.0, 1.7]}}}, "inhibitor_layers": {"Cu(111)": {"form": "a layer of SiC₅H₁₄N from SiMe₃(NMe₂), held by C–Cu bonds (SiMe₃(NMe₂) → SiC₅H₁₄N* + ½ H₂)", "height_Å": 6.2, "bonds_to_the_face": {"C–Cu": {"for_each_molecule": 1.5, "mean_Å": 2.17}, "N–Cu": {"for_each_molecule": 0.2, "mean_Å": 2.19}}, "share_of_the_face_hidden_from_above": 0.98, "widest_opening_from_above_Å": 0.5, "widest_opening_with_one_missing_Å": 5.2, "energy_of_adding_the_first_eV": {"r²SCAN+rVV10": -0.1, "rev-vdW-DF2": 0.21, "optB88-vdW": 0.15, "spread": "0.31 eV (310%)"}, "notes_on_the_results": {"doubts": ["By r²SCAN+rVV10 this form wouldn't be taken up in 100 s at 100 Pa and then stay for a second, between 100 and 300 °C, so the layer may not form.", "At 200 °C, with the inhibitor at 100 Pa and what it gives off at 0.1 Pa, this layer's free energy is about 2.2 eV a cell above that of the clean face, by r²SCAN+rVV10 and a lone molecule's thermal terms. So it would fill only with more of the inhibitor, or less of that gas."]}}, "SiOCH": {"form": "a layer of SiC₃H₉ from SiMe₃(NMe₂), held by Si–O bonds, in place of some of the face's H (SiMe₃(NMe₂) + H* → SiC₃H₉* + C₂H₇N)", "doubts": ["Some of these results are doubtful; see the notes after them."], "molecules_in_the_cell": 1, "molecules_per_nm2": 0.7, "height_Å": 3.1, "bonds_to_the_face": {"Si–O": {"for_each_molecule": 1.0, "mean_Å": 1.65}}, "share_of_the_face_hidden_from_above": 0.2, "widest_opening_from_above_Å": 10.4, "face's_protons_left_in_the_cell": {"O–H": 1}, "energy_of_adding_the_first_eV": {"r²SCAN+rVV10": -1.0, "rev-vdW-DF2": -0.94, "optB88-vdW": -1.09, "HSE06-D3(BJ)": -1.1, "ωB97M-V": -1.03, "spread": "0.16 eV (16%)"}, "loss_by_H₂": {"equation": "C₃H₉Si* + H₂ → C₃H₁₀Si + H*", "top_eV": {"r²SCAN+rVV10": 2.55, "rev-vdW-DF2": 2.48, "optB88-vdW": 2.53, "HSE06-D3(BJ)": 2.57, "ωB97M-V": 2.67, "spread": "0.19 eV (7%)"}, "reaction_energy_with_the_by_product_in_the_gas_eV": {"r²SCAN+rVV10": 1.37, "rev-vdW-DF2": 1.31, "optB88-vdW": 1.5, "HSE06-D3(BJ)": 1.38, "ωB97M-V": 1.38, "spread": "0.19 eV (14%)"}, "vibrations": "calculated", "log10_rate_per_molecule_per_second": {"r²SCAN+rVV10": [-27.3, -21.4, -17.4], "rev-vdW-DF2": [-26.5, -20.7, -16.8], "optB88-vdW": [-27.1, -21.2, -17.2], "HSE06-D3(BJ)": [-27.5, -21.5, -17.5], "ωB97M-V": [-28.8, -22.6, -18.4], "spread": [2.3, 1.9, 1.6]}}, "notes_on_the_results": {"doubts": ["The layer that we call full hides 20% of the face, not counting the face's own groups, and has an opening 10.4 Å wide. One more molecule can be added, and only our criterion on its energy stops the layer there."]}}}, "precursor_on_a_full_layer": {"Cu(111)": "It wasn't calculated, since this layer isn't shown to stay at any of these temperatures, by any of the methods."}, "precursor_on_a_layer_with_one_molecule_missing": {"Cu(111)": "It wasn't calculated, since this layer isn't shown to stay at any of these temperatures, by any of the methods.", "SiOCH": "The cell holds one molecule, so this is the clean surface."}, "comparison": {"about": "These are calculated steps on ideal slabs, and no forecast of whether or where a film grows, even where the methods agree. A rule that we built on such steps called 22 of 50 published cases of selective deposition rightly (44%), where always saying “no selectivity” gets 25. What follows comes from the same states as the rates above. The precursor's uptake is how often an empty site gains it for at least a second. Where the bound molecule stays that long, every collision is assumed to count, less any that a calculated saddle before that state turns back. Otherwise it's the collisions times the chance of its likeliest reaction that leaves its central atom there. It has a range where a product can fall back or carry that atom off, or where the whole molecule, if it ignored its neighbours, would fill most sites but leaves within a second, as the further step that uses that state up takes a second or no time. Where r²SCAN+rVV10 has a by-product leave within that second, its calculated exit is the further step, and gives no range. By our own criterion the inhibitor stays where a lone molecule takes the layer's form within 100 s at 100 Pa, and then can't return to the gas within a second. A form that loses an H to a metal, or an acidic one to a bare metallic nitride's N or a metal's adsorbed O (whose hop to the metal is assumed), stays instead unless it's over 0.2 eV uphill in free energy, with that H adsorbed or gone as H₂ at 0.1 Pa, and always where we lack the H's energy. The layer is then taken to be complete, unless heat removes one of its molecules, or takes one over the top of a scission on a metal (other than a β hydrogen's), within a second, which may only thin it, and the precursor then has no rate. Nor has it where a form that wouldn't last crosses such a top, or loses one of two fragments other than H, sooner than it returns to the gas. Otherwise, where no form stays the surface is taken to be clean, though a few molecules may still break there, and where only another form does, whose layer wasn't calculated, the precursor has no rate. A layer is full by our own cut-off on what a further molecule gains, and a missing molecule's site is as it was before the inhibitor came. Further bonds, cross-links and reactions of a molecule's leftover ligands are left out, and only a few sorts of loss were searched. A form that has given off a by-product is assumed not to return, though on a hydroxylated oxide it might, by taking a neighbouring OH's proton.", "the_inhibitor's_fate": {"Cu(111)": {"r²SCAN+rVV10": ["doesn't stay", "doesn't stay", "doesn't stay"], "rev-vdW-DF2": ["doesn't stay", "doesn't stay", "doesn't stay"], "optB88-vdW": ["doesn't stay", "doesn't stay", "doesn't stay"]}, "SiOCH": {"note": "These leave out its decomposition, which has no calculated rate.", "r²SCAN+rVV10": ["stays", "stays", "stays"], "rev-vdW-DF2": ["stays", "stays", "stays"], "optB88-vdW": ["stays", "stays", "stays"], "HSE06-D3(BJ)": ["stays", "stays", "stays"], "ωB97M-V": ["stays", "stays", "stays"]}}, "log10_of_the_precursor's_uptake_on_Cu(111)_over_that_on_SiOCH": {"without the inhibitor": {"r²SCAN+rVV10": [0.0, 0.0, 0.0], "rev-vdW-DF2": [0.0, 0.0, 0.3], "optB88-vdW": [0.0, 0.0, 0.0], "spread": [0.0, 0.0, 0.3]}}, "at_250_C": {"the inhibitor": "By r²SCAN+rVV10, on Cu(111) the inhibitor doesn't stay, and on SiOCH it stays. On SiOCH one more molecule would still lower the free energy, by about 0.4 eV, so a real layer may be denser, and may block better. On SiOCH the layer that we call full hides only 20% of the face, not counting any groups of the face's own. On SiOCH no rate is given for the layer's loss by heat.", "without the inhibitor": "By r²SCAN+rVV10, on Cu(111) the precursor is taken up by reacting (AlHMe₂ → AlMe₂* + H*), at about 10^4 s⁻¹. On Cu(111) DFT didn't search for a barrier on the way to that path's start, so the rate may be too high. On SiOCH the precursor is taken up by reacting (O–H* + AlHMe₂ → O–AlMe₂* + H₂), at about 10^4 s⁻¹. Its calculated uptake is within tenfold on the two by all 3 methods. It's over 1 s⁻¹ on both by all 3 methods."}}, "run_times": {"about": "Measured hours of all the calculations that this pair draws on, most of which other records share. A card is a GPU.", "programs": ["dft", "dft", "PET-MAD-S 1.6.0", "simple-dftd3 1.7"], "r²SCAN+rVV10": {"core_hours": 742.54}, "rev-vdW-DF2": {"core_hours": 60.2}, "optB88-vdW": {"core_hours": 71.91}, "HSE06-D3(BJ)": {"core_hours": 24.04, "card_hours": 0.09}, "ωB97M-V": {"core_hours": 65.9, "card_hours": 0.18}, "searches, and other runs": {"core_hours": 289.81, "card_hours": 0.15}}}